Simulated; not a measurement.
{"formula": "YNiCuIn", "space_group": "F-43m", "property": "plasma frequency and Fermi velocity", "method": {"name": "r²SCAN", "program": "The DFT code and BoltzTraP2 26.3.1", "known_error": "In our tests on 28 metals, its plasma frequencies missed the measured ones by 13% in the median and were mostly too high, most of all in the magnets Fe and FeSn, at 1.7 and 2.6 times the measured."}, "notes": ["BoltzTraP2 interpolated the bands from 624 irreducible k-points. The sums over the Fermi surface are at 300 K, without spin–orbit coupling. The plasma frequency is Drude's, unscreened. All electrons are taken to have one mean free path λ, which isn't calculated. Correlations that make electrons heavier are left out."], "values": {"plasma_frequency_eV": 4.83, "rms_fermi_velocity_1e5_m_per_s": 4.95, "resistivity_times_mean_free_path_1e-16_ohm_m2": 10.9}, "structure": {"cell": {"a": 6.533}, "sites": [["Y", "4a", 0, 0, 0], ["Ni", "4c", 0.25, 0.25, 0.25], ["Cu", "4d", 0.75, 0.75, 0.75], ["In", "4b", 0.5, 0.5, 0.5]], "relaxed_in": "r²SCAN", "starting_structure": "a calculated one from the Open Quantum Materials Database"}, "ground_state": {"method": "r²SCAN", "program": "dft", "energy_above_hull_meV_per_atom": 100, "magnetic_order": "none"}, "notes_on_the_results": {"notes": ["On their own k-mesh, these sums have 0.63 states per eV and atom at the Fermi level."]}, "run_times": {"this_property": ["r²SCAN single point with band energies, 7 runs (4 atoms, 9×9×9 k-mesh): from 9 s (bands at 104 k-points) to 29 s (bands at 320 k-points) on 4 vCPUs, summing to 2.4 min.", "BoltzTraP2, band interpolation and Boltzmann transport, 4 runs (4 atoms, 4 bands): from 7 s (45 irreducible k-points) to 12 s (624 irreducible k-points) on 4 vCPUs (Intel Xeon), summing to 33 s.", "Together these used 12 vCPU-minutes."]}}